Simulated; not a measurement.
{"property": "energy of a planar fault in a random alloy", "host": "AlN", "host_structure": "wurtzite", "alloy": "Al(1−x)B(x)N at x = 0.167", "fault": "I2 stacking fault on (0 0 0 1)", "series": ["The I2 stacking fault on (0 0 0 1) in wurtzite Al(1−x)B(x)N"], "definition": "The energy is the excess over the same cell before it slips, for each unit of area. It's the mean over six planes, each slipped in turn in its three directions, with no atoms changing places, and so with no segregation. The alloy is taken as random, in the host's structure, and needn't be stable so.", "method": "r²SCAN, with plane waves and PAW, in a leaning periodic cell of 144 atoms with no vacuum, and one fault in its 15 Å. The cell is a special quasirandom one of our own making, with as many guests in each plane, annealed so that their pairs, and the changes in those on slipping, are near a random alloy's. Its volume and c/a and atoms were relaxed. After each slip the atoms and the cell's height relaxed again. The plane waves faded out smoothly about a cutoff of 510 eV, with Gaussian smearing of 0.02 eV, and energies are taken to zero width. It was relaxed on 2×2×1 k-points, and its energy is on 3×3×2. The DFT code's search for lower electronic states ran on each final structure, and included magnetic ones. HSE06 and PBEsol repeated every slip as single points on r²SCAN's structures, at 480 and 480 eV. The structures were scaled by 1.002 for PBEsol, which brings the pure host to that functional's own volume. HSE06 took the coarser mesh, and its energies add r²SCAN's change from that to the finer one. There is no spin–orbit coupling, and no vibration or temperature. r²SCAN took 3 such cells, from different seeds, and the energy is their mean. The other methods took the first alone, and add r²SCAN's change from that to the mean. The details below are the first's.", "known_errors": "The changes from the pure host missed their check against six measured alloys, of Cu, Ag, Ni and Ge. All fell, as measured, but five fell too far, and the median error was 91% (19 mJ/m²). In Cu that can take the energy below zero, where the measured ones stay positive. The one semiconductor was GeSi, whose measured change is within its own error. Real alloys needn't be random. Denser k-meshes moved three metallic alloys' energies by about 2 mJ/m² or less, which is up to a third of a small one. Six pure metals in this short cell were within 3 mJ/m² of their own records, which is 16% for Ag. Dilute cells from different seeds can be alike, and then understate the error.", "fault_energy_mJ_per_m2": {"r2SCAN": 192, "HSE06": 213, "PBEsol": 183}, "agreement": "The methods agree on the sign. They span 30, or 15% of their mean size.", "by_cell_r2SCAN_mJ_per_m2": [180, 202, 194], "by_slip_mJ_per_m2": {"r2SCAN": [238, 201, 189, 195, 172, 186, 187, 165, 199, 184, 185, 144, 150, 187, 124, 150, 201, 177], "HSE06": [262, 219, 206, 225, 189, 203, 206, 183, 220, 204, 202, 159, 175, 219, 140, 179, 222, 197], "PBEsol": [228, 185, 172, 199, 157, 170, 175, 151, 190, 173, 171, 129, 148, 196, 111, 171, 189, 165]}, "standard_deviation_of_single_slips_r2SCAN_mJ_per_m2": 26.3, "at_the_fault_r2SCAN": {"on_the_coarser_mesh_mJ_per_m2": 186, "expansion_along_the_normal_ang": 0.063, "bonds_across_a_plane": {"Al–N": {"count": 30.0, "mean_ang": 1.883}, "B–N": {"count": 5.9, "mean_ang": 1.655}}}, "before_the_slip_r2SCAN": {"a_ang": 3.02, "c_ang": 4.857, "a_over_the_host's": 0.9719, "bonds_in_the_cell": {"Al–N": {"count": 240.0, "mean_ang": 1.88}, "B–N": {"count": 48.0, "mean_ang": 1.665}}, "mean_bader_charges_e": {"Al": 2.5, "B": 2.18, "N": -2.45}, "cell_ang": [[9.059, -5.23, 0.0], [0.0, 10.461, 0.0], [0.0, 0.0, 14.57]], "atoms_ang": ["Al 1.493 0.889 0.321", "Al 2.974 3.468 0.277", "Al 4.603 0.855 0.294", "Al 6.122 3.455 0.317", "B 7.621 0.862 0.270", "Al -0.041 8.727 0.382", "Al 1.405 6.030 0.272", "Al 2.952 -1.735 0.342", "Al 4.527 6.112 0.263", "Al 6.141 -1.715 0.158", "Al 7.544 -4.323 0.290", "B 0.031 3.524 0.270", "N 1.531 0.692 2.221", "N 3.031 3.471 2.117", "N 4.564 0.910 2.161", "N 6.248 3.586 2.216", "N 7.593 0.867 1.918", "N -0.010 8.886 2.310", "N 1.485 6.077 2.114", "N 2.794 -1.656 2.251", "N 4.486 6.117 2.152", "N 6.027 -1.791 2.070", "N 7.533 -4.542 2.203", "N 0.032 3.446 1.933", "Al 3.021 1.749 2.760", "Al 4.550 4.338 2.736", "Al 6.129 1.762 2.684", "B 7.581 4.384 2.774", "Al 0.021 6.995 2.710", "B 1.470 -0.807 2.797", "Al 2.932 6.975 2.767", "Al 4.485 -0.866 2.698", "Al 6.028 -3.535 2.739", "Al 7.578 -0.887 2.572", "Al 0.002 1.679 2.668", "Al 1.535 4.352 2.754", "N 3.024 2.001 4.639", "N 4.369 4.230 4.622", "N 6.095 1.735 4.565", "N 7.531 4.349 4.405", "N 0.189 6.837 4.608", "N 1.516 -0.787 4.424", "N 2.848 6.863 4.669", "N 4.498 -0.836 4.578", "N 5.952 -3.529 4.611", "N 7.582 -0.885 4.459", "N 0.015 1.798 4.532", "N 1.682 4.443 4.698", "Al 1.553 0.976 5.160", "B 3.097 3.499 5.213", "Al 4.504 0.957 5.182", "Al 6.001 3.492 5.151", "Al 7.613 0.838 5.132", "Al 0.031 8.697 5.036", "B 1.557 6.054 5.195", "Al 2.966 -1.763 5.111", "Al 4.422 5.988 5.205", "Al 6.043 -1.730 5.123", "Al 7.563 -4.358 5.095", "Al 0.065 3.546 5.130", "N 1.688 1.022 7.071", "N 3.184 3.413 6.977", "N 4.377 0.974 7.080", "N 5.897 3.571 7.071", "N 7.493 0.880 6.970", "N -0.014 8.745 6.950", "N 1.491 6.067 6.829", "N 3.007 -1.773 6.992", "N 4.512 5.856 7.079", "N 6.034 -1.729 6.996", "N 7.609 -4.338 6.973", "N -0.003 3.526 6.963", "B 3.088 1.775 7.581", "B 4.533 4.293 7.582", "Al 6.004 1.762 7.623", "Al 7.517 4.392 7.588", "Al -0.027 6.948 7.544", "Al 1.524 -0.814 7.571", "Al 2.997 6.894 7.539", "Al 4.504 -0.851 7.585", "Al 6.025 -3.526 7.545", "Al 7.568 -0.849 7.632", "Al 0.040 1.830 7.616", "Al 1.560 4.312 7.514", "N 3.058 1.747 9.221", "N 4.522 4.309 9.234", "N 6.241 1.586 9.506", "N 7.549 4.425 9.454", "N -0.176 6.856 9.478", "N 1.464 -0.849 9.435", "N 2.942 6.912 9.421", "N 4.567 -0.913 9.457", "N 6.033 -3.439 9.396", "N 7.698 -0.785 9.522", "N -0.052 2.012 9.515", "N 1.327 4.265 9.459", "Al 1.483 0.968 9.955", "Al 2.978 3.479 9.910", "Al 4.567 0.853 9.972", "Al 6.060 3.429 9.964", "B 7.602 0.750 10.046", "Al -0.050 8.669 10.009", "Al 1.407 6.036 10.036", "Al 3.004 -1.761 9.994", "Al 4.550 6.091 9.964", "Al 6.137 -1.723 10.093", "Al 7.524 -4.261 10.057", "B -0.062 3.591 10.036", "N 1.441 0.939 11.842", "N 3.017 3.521 11.806", "N 4.524 0.849 11.846", "N 6.039 3.434 11.838", "N 7.554 0.627 11.719", "N -0.045 8.686 11.863", "N 1.516 6.105 11.898", "N 3.026 -1.731 11.853", "N 4.719 6.217 11.894", "N 6.227 -1.806 12.008", "N 7.388 -4.241 11.945", "N -0.164 3.610 11.709", "Al 3.017 1.750 12.430", "Al 4.569 4.387 12.431", "Al 6.107 1.643 12.400", "Al 7.513 4.397 12.427", "Al -0.074 6.903 12.445", "Al 1.477 -0.857 12.414", "Al 3.063 6.984 12.441", "Al 4.583 -0.916 12.448", "B 6.110 -3.470 12.494", "B 7.621 -0.888 12.348", "Al -0.094 1.877 12.439", "Al 1.426 4.337 12.402", "N 3.050 1.714 14.288", "N 4.544 4.315 14.300", "N 6.253 1.611 14.314", "N 7.568 4.397 14.271", "N -0.177 6.909 14.344", "N 1.450 -0.861 14.275", "N 2.955 6.951 14.306", "N 4.521 -0.902 14.315", "N 6.043 -3.483 14.102", "N 7.739 -0.783 14.203", "N -0.017 1.971 14.350", "N 1.345 4.234 14.290"]}, "run_times": ["r²SCAN relaxation of the perfect crystal, in the DFT code (4 atoms): 10 s on 8 vCPUs (AMD EPYC).", "r²SCAN relaxation and single point of the perfect alloy, in the DFT code, 3 runs (144 atoms): 275 to 712 s each on 16 vCPUs (AMD EPYC, Intel Xeon).", "r²SCAN relaxation and single point of the alloy, slipped on one plane, in the DFT code, 54 runs (144 atoms): 191 to 1,562 s each on 16 vCPUs (AMD EPYC, Intel Xeon).", "HSE06 single points on r²SCAN's structures, in the DFT code (144 atoms): 3,249 s on 32 vCPUs (AMD EPYC 9755).", "PBEsol search for the perfect crystal's volume, in the DFT code (4 atoms): 4 s on 8 vCPUs (AMD EPYC).", "PBEsol single points on r²SCAN's structures, in the DFT code, 19 runs (144 atoms): 77 to 244 s each on 16 vCPUs (AMD EPYC, AMD EPYC 9755, Intel Xeon)."]}